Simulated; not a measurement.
{"material": "amorphous SiO₂/largely crystalline HfO₂ with an oxide layer of 75% Ga and 25% W", "family": "dipole layers between amorphous silica and largely crystalline hafnia", "design": {"dopant": "W", "codopant": "Ga", "share": 75}, "added_cations_1e14_per_cm2": {"Ga": 5.44, "W": 1.81}, "method": "Learned potentials made this structure. NEP89 quenched the two films, and PET-MAD relaxed them, and then, with every mass set to 25 u, melted the middle of the stack at 5000 K, held it at 3200 K for 4.5 ps, cooled it to 1400 K in 9 ps and then to 100 K, and relaxed it. r²SCAN at 500 eV (PAW, Γ point, dipole correction) then relaxed it for up to 12 steps, towards 0.12 eV/Å. Atoms tagged 0 stayed where the potentials put them, and those tagged 2 moved as one body. The undoped stacks' and crystalline oxides' values were calculated beforehand in the DFT code, with the same PAW files. A threshold shift is the vacuum step of a blank, which is the same stack with a layer of HfO₂, less this stack's.", "check_against_measurements": "This method missed its check: for six elements, differences between mean shifts were 0.32 V off, where 0.25 was allowed and predicting no change gives 0.44. That supports a large change's direction, and not its size. The other quantities are unchecked. No measured shift was compared for Ga. No measured shift was compared for W.", "limits": "There is no silicon channel, gate metal or fixed charge, and the layer was put at the interface by hand. The potentials have no explicit long-range electrostatics. PET-MAD's energies favour large dipoles more than r²SCAN's do, so it probably exaggerates differences between layers. The slab's free faces can set its gap. The melt's height is fixed by an assumed volume for each oxide, which the added thickness mostly repeats.", "note": "This is one small glass. Its step scatters from glass to glass by 0.6 to 1.2 V, depending on the layer, so only the mean of many is a prediction. A state's shares are as the DFT code divides it among the atoms, and another division would give other shares.", "zero_of_the_shifts": "The blank only adds HfO₂ to HfO₂, which should shift nothing, yet its vacuum step lies 0.26 ± 0.05 V from that of the stack with no layer, for an unknown cause. So the zero of these shifts is unsure by about that much, and those from the blank were mostly more negative than the measured ones.", "threshold_shift_of_all_cells_V": {"mean": 0.185, "standard_error": 0.071, "cells": 127, "mean_from_the_stack_with_no_layer": 0.453}, "r2SCAN": {"vacuum_step_hafnia_less_silica_eV": -1.438, "slab_gap_eV": 3.283, "highest_filled_state_shares": {"O": 0.96, "Si": 0.0, "Hf": 0.04, "W": 0.0, "Ga": 0.0}, "lowest_empty_state_shares": {"O": 0.39, "Si": 0.01, "Hf": 0.02, "W": 0.57, "Ga": 0.01}, "threshold_shift_V": -0.468, "largest_force_left_eV_per_angstrom": 0.11, "dopants": {"Ga": {"effective_coordination_number": 3.9, "oxygen_bond_angstrom": 1.854, "share_of_its_oxygens_on_Si": 0.36, "share_of_its_oxygens_on_Hf": 0.5}, "W": {"effective_coordination_number": 4.43, "oxygen_bond_angstrom": 1.831, "share_of_its_oxygens_on_Si": 0.2, "share_of_its_oxygens_on_Hf": 0.4}}, "Si_O_Si_bridges": 42, "oxygens_on_one_Si": 12, "O_O_bonds": 0}, "structure_from_the_learned_potentials": {"cell_angstrom": [10.5, 10.5, 29.0], "elements": "O O O O O Si O Si O O O O Si O Si O Si O Si O O O O Si O Si Si Si O Si O O O Si O Si Si O Si Si O O Si O O Si O Si O O O O O O O Si Si O O O O Si O O O O O O Si O O Si O Hf O O O O Hf Hf O O Hf O O Hf O O Hf O Hf O O O O O Hf O Hf O O O O O O O Hf O O O Hf Hf Hf O O Hf O Hf Hf O O O Hf Hf Hf O O O O O O Hf Hf Hf O O Hf O O O O O O Hf O O O O O O O W O O O Ga Ga Ga Ga W O O O Ga O Ga O", "tags": "00010111010101100110000000010110111000000010110111001100010111111011110112222121121122112121222212112222122121122112121222111122211211121111121211111111111111111111111", "positions_angstrom": [[1.98, 3.914, 7.813], [7.871, 2.614, 7.931], [5.545, 5.747, 6.435], [5.339, 8.038, 10.257], [4.013, 0.08, 5.855], [1.599, 1.033, 11.892], [4.876, 4.967, 11.009], [1.844, 3.929, 11.043], [9.98, 6.447, 5.053], [8.924, 1.704, 12.712], [4.756, 4.007, 8.203], [6.211, 0.469, 11.263], [0.583, 4.335, 8.543], [7.298, 9.602, 9.301], [3.809, 7.508, 10.132], [0.914, 9.46, 8.793], [7.845, 2.907, 6.316], [1.176, 2.565, 11.53], [2.314, 10.134, 9.291], [8.814, 4.104, 5.795], [8.344, 1.584, 5.481], [6.611, 7.559, 8.112], [1.002, 4.284, 5.399], [5.262, 9.753, 6.471], [1.362, 9.98, 6.279], [8.335, 0.04, 6.003], [10.143, 5.045, 5.894], [9.389, 0.164, 12.561], [5.351, 8.254, 5.848], [8.171, 4.954, 15.823], [0.298, 0.097, 11.824], [2.798, 0.661, 8.107], [9.86, 4.2, 12.767], [7.6, 0.04, 10.535], [4.889, 9.207, 12.916], [9.176, 7.733, 5.692], [5.084, 4.227, 6.633], [10.095, 8.07, 6.988], [2.203, 3.553, 6.225], [0.196, 9.522, 7.344], [6.27, 3.27, 6.065], [4.989, 9.603, 8.058], [5.656, 0.14, 12.784], [9.394, 0.018, 7.258], [8.612, 1.121, 9.912], [4.136, 4.653, 9.538], [2.123, 1.965, 5.92], [3.894, 5.661, 12.152], [8.426, 9.737, 11.654], [4.885, 1.554, 13.168], [6.756, 10.362, 6.342], [8.835, 9.25, 5.074], [3.647, 6.182, 9.171], [3.353, 7.092, 11.625], [10.26, 2.956, 8.715], [2.582, 0.539, 6.507], [6.294, 7.138, 6.565], [3.035, 8.724, 9.517], [7.734, 7.048, 5.884], [4.794, 5.896, 13.481], [8.461, 3.484, 10.644], [8.598, 3.285, 12.3], [7.153, 3.613, 12.993], [2.521, 4.75, 12.318], [2.49, 0.46, 10.666], [10.331, 5.324, 7.496], [3.083, 3.55, 10.076], [0.886, 4.849, 10.068], [8.779, 2.592, 9.3], [6.622, 5.344, 15.974], [3.7, 4.014, 5.817], [6.014, 8.739, 8.981], [9.04, 5.376, 17.166], [1.899, 7.344, 22.419], [5.396, 0.662, 23.947], [0.148, 0.975, 22.12], [5.395, 3.469, 23.884], [10.236, 2.162, 18.124], [8.899, 2.094, 22.414], [5.626, 1.3, 18.46], [10.482, 7.064, 18.336], [1.896, 0.662, 23.942], [2.875, 3.554, 16.946], [5.146, 10.166, 19.652], [5.4, 8.722, 23.893], [5.4, 7.346, 22.423], [3.021, 9.948, 17.869], [1.992, 7.464, 20.245], [3.649, 10.01, 23.518], [7.268, 2.571, 18.084], [0.15, 10.012, 23.516], [7.795, 10.455, 19.149], [3.648, 0.976, 22.127], [8.899, 5.909, 23.944], [5.394, 5.908, 23.946], [7.152, 8.754, 21.942], [1.368, 0.796, 18.374], [0.148, 6.228, 22.124], [8.398, 9.697, 17.433], [5.295, 7.636, 20.328], [1.897, 5.908, 23.94], [3.648, 6.229, 22.124], [1.895, 3.469, 23.879], [7.148, 6.23, 22.131], [1.06, 5.153, 15.521], [3.642, 3.498, 21.929], [0.146, 4.758, 23.509], [10.342, 9.858, 18.229], [0.148, 8.749, 21.938], [9.08, 4.87, 19.922], [0.097, 3.386, 19.736], [3.644, 4.758, 23.51], [5.397, 2.094, 22.418], [8.885, 2.394, 20.34], [6.147, 2.432, 15.521], [7.15, 10.012, 23.522], [4.028, 2.286, 17.914], [1.897, 2.094, 22.411], [6.785, 8.968, 19.961], [1.902, 8.72, 23.888], [8.897, 3.47, 23.883], [0.143, 3.5, 21.926], [5.442, 3.264, 13.982], [5.508, 6.302, 17.38], [0.357, 8.53, 19.802], [8.698, 3.459, 15.597], [7.146, 3.503, 21.931], [7.148, 0.979, 22.133], [8.9, 8.721, 23.896], [1.787, 9.96, 19.944], [1.591, 2.091, 19.976], [7.146, 4.759, 23.515], [7.293, 3.588, 19.858], [3.561, 8.791, 19.755], [8.845, 7.846, 20.272], [8.903, 0.663, 23.944], [8.523, 6.41, 18.836], [4.194, 7.821, 17.99], [5.741, 2.331, 20.205], [7.237, 7.953, 18.159], [8.627, 0.718, 16.147], [3.657, 8.752, 21.937], [8.928, 8.203, 16.012], [8.9, 7.348, 22.424], [6.686, 5.376, 18.841], [3.528, 3.143, 15.034], [10.42, 7.169, 13.473], [2.192, 8.177, 15.861], [1.844, 1.658, 16.526], [9.491, 9.705, 13.903], [5.054, 7.774, 15.655], [8.983, 7.96, 14.236], [2.127, 0.945, 13.382], [7.331, 7.732, 13.584], [3.882, 10.385, 15.391], [6.846, 0.781, 15.434], [0.003, 5.305, 14.022], [5.441, 7.693, 13.793], [0.474, 5.694, 17.158], [3.633, 8.904, 16.403], [6.887, 0.015, 13.844], [8.813, 5.897, 14.687], [6.322, 10.408, 16.985], [2.847, 1.38, 14.932], [1.273, 4.376, 18.192], [8.804, 2.34, 17.012], [4.027, 5.125, 17.224]]}, "structure_after_r2SCAN": {"cell_angstrom": [10.5, 10.5, 29.0], "elements": "O O O O O Si O Si O O O O Si O Si O Si O Si O O O O Si O Si Si Si O Si O O O Si O Si Si O Si Si O O Si O O Si O Si O O O O O O O Si Si O O O O Si O O O O O O Si O O Si O Hf O O O O Hf Hf O O Hf O O Hf O O Hf O Hf O O O O O Hf O Hf O O O O O O O Hf O O O Hf Hf Hf O O Hf O Hf Hf O O O Hf Hf Hf O O O O O O Hf Hf Hf O O Hf O O O O O O Hf O O O O O O O W O O O Ga Ga Ga Ga W O O O Ga O Ga O", "tags": "00010111010101100110000000010110111000000010110111001100010111111011110112222121121122112121222212112222122121122112121222111122211211121111121211111111111111111111111", "positions_angstrom": [[1.98, 3.914, 7.813], [7.871, 2.614, 7.931], [5.545, 5.747, 6.435], [5.35, 8.059, 10.259], [4.013, 0.08, 5.855], [1.663, 1.07, 11.906], [4.893, 4.998, 11.014], [1.864, 3.958, 11.045], [9.98, 6.447, 5.053], [8.968, 1.788, 12.701], [4.756, 4.007, 8.203], [6.264, 0.521, 11.256], [0.583, 4.335, 8.543], [7.318, 9.6, 9.313], [3.822, 7.528, 10.123], [0.914, 9.46, 8.793], [7.845, 2.907, 6.316], [1.216, 2.589, 11.535], [2.312, 10.139, 9.289], [8.814, 4.104, 5.795], [8.344, 1.584, 5.481], [6.611, 7.559, 8.112], [1.002, 4.284, 5.399], [5.262, 9.753, 6.471], [1.362, 9.98, 6.279], [8.335, 0.04, 6.003], [10.143, 5.045, 5.894], [9.423, 0.245, 12.571], [5.351, 8.254, 5.848], [8.283, 5.045, 15.784], [0.356, 0.146, 11.892], [2.798, 0.661, 8.107], [9.942, 4.279, 12.706], [7.637, 0.06, 10.529], [4.943, 9.298, 12.912], [9.176, 7.733, 5.692], [5.084, 4.227, 6.633], [10.095, 8.07, 6.988], [2.203, 3.553, 6.225], [0.196, 9.522, 7.344], [6.27, 3.27, 6.065], [4.989, 9.603, 8.058], [5.718, 0.233, 12.784], [9.394, 0.018, 7.258], [8.643, 1.134, 9.9], [4.157, 4.67, 9.541], [2.123, 1.965, 5.92], [3.914, 5.704, 12.15], [8.486, 9.794, 11.656], [4.997, 1.681, 13.144], [6.756, 10.362, 6.342], [8.835, 9.25, 5.074], [3.67, 6.196, 9.169], [3.367, 7.129, 11.619], [10.26, 2.956, 8.715], [2.582, 0.539, 6.507], [6.294, 7.138, 6.565], [3.036, 8.729, 9.503], [7.734, 7.048, 5.884], [4.838, 5.964, 13.461], [8.474, 3.518, 10.62], [8.665, 3.369, 12.274], [7.248, 3.738, 12.989], [2.538, 4.795, 12.314], [2.505, 0.465, 10.66], [10.331, 5.324, 7.496], [3.108, 3.573, 10.089], [0.903, 4.86, 10.06], [8.783, 2.606, 9.292], [6.737, 5.436, 15.958], [3.7, 4.014, 5.817], [6.029, 8.75, 8.979], [9.165, 5.502, 17.111], [2.073, 7.463, 22.388], [5.57, 0.78, 23.916], [0.322, 1.093, 22.089], [5.569, 3.587, 23.854], [10.38, 2.27, 18.085], [9.073, 2.213, 22.383], [5.771, 1.405, 18.446], [10.642, 7.157, 18.298], [2.07, 0.78, 23.911], [3.027, 3.677, 16.936], [5.322, 10.284, 19.66], [5.574, 8.84, 23.862], [5.573, 7.464, 22.392], [3.228, 10.104, 17.861], [2.17, 7.58, 20.207], [3.823, 10.128, 23.487], [7.419, 2.669, 18.06], [0.324, 10.13, 23.485], [7.974, 10.551, 19.103], [3.822, 1.094, 22.096], [9.073, 6.027, 23.913], [5.568, 6.026, 23.915], [7.326, 8.872, 21.91], [1.522, 0.895, 18.344], [0.322, 6.346, 22.094], [8.564, 9.784, 17.389], [5.466, 7.752, 20.293], [2.071, 6.026, 23.909], [3.822, 6.347, 22.093], [2.069, 3.587, 23.848], [7.322, 6.348, 22.1], [1.159, 5.299, 15.442], [3.816, 3.616, 21.898], [0.32, 4.876, 23.478], [10.504, 9.949, 18.183], [0.322, 8.867, 21.907], [9.246, 4.966, 19.876], [0.252, 3.489, 19.695], [3.818, 4.877, 23.48], [5.571, 2.212, 22.386], [9.053, 2.498, 20.311], [6.267, 2.534, 15.504], [7.324, 10.13, 23.492], [4.184, 2.413, 17.901], [2.071, 2.212, 22.38], [6.962, 9.082, 19.93], [2.075, 8.838, 23.857], [9.071, 3.588, 23.852], [0.317, 3.618, 21.895], [5.552, 3.382, 13.983], [5.658, 6.418, 17.373], [0.527, 8.623, 19.758], [8.836, 3.56, 15.565], [7.32, 3.621, 21.9], [7.322, 1.098, 22.102], [9.074, 8.839, 23.865], [1.941, 10.065, 19.906], [1.749, 2.204, 19.934], [7.32, 4.877, 23.484], [7.457, 3.687, 19.828], [3.737, 8.916, 19.721], [9.016, 7.943, 20.243], [9.077, 0.781, 23.913], [8.679, 6.507, 18.807], [4.375, 7.972, 17.952], [5.903, 2.444, 20.181], [7.397, 8.058, 18.138], [8.724, 0.815, 16.123], [3.831, 8.87, 21.906], [9.022, 8.261, 15.966], [9.073, 7.466, 22.393], [6.849, 5.484, 18.819], [3.646, 3.291, 15.003], [10.481, 7.268, 13.401], [2.391, 8.401, 15.818], [1.999, 1.775, 16.501], [9.512, 9.799, 13.919], [5.213, 7.893, 15.62], [9.042, 8.033, 14.188], [2.281, 1.013, 13.361], [7.388, 7.79, 13.54], [4.093, 10.585, 15.39], [6.925, 0.866, 15.429], [0.084, 5.404, 13.95], [5.506, 7.769, 13.749], [0.594, 5.787, 17.097], [3.848, 9.083, 16.373], [6.949, 0.097, 13.839], [8.893, 5.972, 14.619], [6.436, 10.482, 16.983], [2.978, 1.522, 14.9], [1.42, 4.484, 18.129], [8.942, 2.437, 16.972], [4.175, 5.25, 17.207]]}, "run_times": ["melt and quench of 2 cells with the learned potential PET-MAD, 64 runs (167 atoms): 2,090 to 6,713 s each on 4 vCPUs (AMD EPYC, Intel Xeon).", "r²SCAN relaxation, 127 runs (167 atoms): 114 to 1,337 s each on 16 vCPUs (AMD EPYC, Intel Xeon).", "HSE06 single point, 4 runs (167 atoms): 432 to 1,443 s each on 16 vCPUs (AMD EPYC, Intel Xeon)."]}